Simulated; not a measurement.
{"formula": "Ce2RhIn8", "space_group": "P4/mmm", "property": "electric field gradients and quadrupole couplings", "method": {"name": "r²SCAN", "program": "dft", "known_error": "In our tests on 74 crystals, none a known magnet or with a U, 83 quadrupole couplings lay typically 10% from the measured ones, but small ones can be far off, and in four salts with nearly degenerate d orbitals Fe's Mössbauer splittings were mostly 1.6 to 3 times too large."}, "notes": ["The gradients are for atoms at rest. Vzz is the tensor's principal value of largest size. A coupling is the size of eQVzz/h, for the isotope's tabulated quadrupole moment Q (Stone, IAEA, INDC(NDS)-0833, 2021). A site's number counts its element's sites in the structure's order.", "Spin–orbit coupling is left out, which can move the gradients at and beside Ce and In. In our tests it moved some heavy elements' by next to nothing, and Bi's in Bi₂Se₃ by over half.", "The gradients are those of the magnetic state, whose order, uneven filling of the orbitals or slight distortion can give a site a gradient or an asymmetry that the structure's symmetry forbids. Where it makes a site's atoms differ, the largest is given. An NQR line leaves out the hyperfine field of that order, which would split it.", "The remaining notes are on the crystal's structure and ground state.", "r²SCAN leaves the 4f electron of trivalent Ce at the Fermi level, which can make an insulator a metal. A partly filled 4f shell has several states in r²SCAN, and a calculation can end in one that is up to 0.1 eV per atom above the lowest.", "r²SCAN can give a metal moments that are too large, or that the real one lacks, and can choose the wrong order."], "caution": "Some of these results are doubtful; see the notes after them.", "structure": {"cell": {"a": 4.695, "c": 12.225}, "sites": [["Ce", "2g", 0, 0, 0.3073], ["Rh", "1a", 0, 0, 0], ["In", "2e", 0, 0.5, 0.5], ["In", "2h", 0.5, 0.5, 0.3059], ["In", "4i", 0, 0.5, 0.1201]], "relaxed_in": "r²SCAN", "starting_structure": "a measured one from the Crystallography Open Database"}, "values": {"sites": {"Ce": {"Vzz_1e21_V_per_m2": null}, "Rh": {"Vzz_1e21_V_per_m2": -1.59, "asymmetry": 0.0}, "In1": {"Vzz_1e21_V_per_m2": 12.9, "asymmetry": 0.19, "Vzz_axis": "at right angles to c", "isotope": "115In", "quadrupole_coupling_size_MHz": 240, "highest_NQR_line_MHz": 39.9}, "In2": {"Vzz_1e21_V_per_m2": 9.87, "asymmetry": 0.0, "Vzz_axis": "along c", "isotope": "115In", "quadrupole_coupling_size_MHz": 184, "highest_NQR_line_MHz": 30.7}, "In3": {"Vzz_1e21_V_per_m2": 20.5, "asymmetry": 0.39, "Vzz_axis": "at right angles to c", "isotope": "115In", "quadrupole_coupling_size_MHz": 383, "highest_NQR_line_MHz": 63.0}}}, "ground_state": {"method": "r²SCAN", "program": "dft", "energy_above_hull_meV_per_atom": 0, "magnetic_order": "antiferromagnetic"}, "notes_on_the_results": {"notes": ["In 10²¹ V/m², Vzz comes out as −0.72 (asymmetry 0.00) at Ce. That isn't given as a value, since the f shell may be partly filled, and this calculation can't be relied on for which of its orbitals are filled.", "By Löwdin's projections, In1's p orbital along the axis of Vzz holds 0.53 electrons, and the two across it 0.69 each on average; In2's p orbital along the axis of Vzz holds 0.58 electrons, and the two across it 0.69 each on average; In3's p orbital along the axis of Vzz holds 0.49 electrons, and the two across it 0.72 each on average. These counts move charge from anions to cations, so they compare only between sites with like neighbours, and to about 0.03 electron. In our tests such counts followed large changes of a gradient, but not always those of about 10%.", "At Rh, a coarser mesh of k-points may change the gradient by up to a quarter, or by 0.04 × 10²¹ V/m² where it is small."]}, "run_times": {"this_property": ["r²SCAN single point with electric field gradients, 2 runs (22 atoms, spin-polarised): 68 s (192 k-points) and 1.8 min (384 k-points) on 16 vCPUs (AMD EPYC).", "r²SCAN single point (22 atoms, 192 k-points, spin-polarised): 91 s on 16 vCPUs (AMD EPYC).", "Together these used 71 vCPU-minutes."]}}